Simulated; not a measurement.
{"formula": "Zr6MoZn", "space_group": "I4/mmm", "property": "relaxed structure and formation energy", "method": {"name": "r²SCAN", "program": "dft", "known_error": "On alloys and other crystals with few anions or none in our tests, it missed measured formation enthalpies by 0.05 eV per atom and volumes by 1.5% on average. Its competing phases and elements may have used any of our builds. Put on one zero, their energies agreed within 0.13 meV per atom in nine of ten, but about one magnetic run in fifty ended in another state."}, "notes": ["A learned potential took the relaxation's first steps, and DFT finished it. No distortion of lower symmetry was looked for, except any that an order of spins or orbitals brings, so the crystal may be unstable against one.", "The hull is built from a list of measured and predicted phases of these elements, in the same method. Most of those were relaxed by a learned potential and then loosely by DFT, which in a few left the potential's cell as it was.", "In our tests the cohesive energies of 22 transition metals missed by 0.4 eV per atom on average, and a compound carries its elements' errors in proportion.", "The states at the Fermi level are averaged over about 0.1 eV.", "A label such as Zr1 counts that element's sites, in the structure's order.", "The formation energy is relative to ω-Zr (lower in r²SCAN than its usual form), bcc Mo and hcp Zn.", "Our list of phases has no other structure of this formula, so none was compared."], "structure": {"cell": {"a": 4.658, "c": 15.372}, "sites": [["Zr", "4e", 0, 0, 0.2476], ["Zr", "8g", 0, 0.5, 0.1103], ["Mo", "2a", 0, 0, 0], ["Zn", "2b", 0, 0, 0.5]], "relaxed_in": "r²SCAN", "before_relaxation": {"source": "a calculated one from the Alexandria database", "space_group": "I4/mmm", "cell": {"a": 4.671, "c": 15.366}, "sites": [["Zr", "4e", 0, 0, 0.2479], ["Zr", "8g", 0, 0.5, 0.1109], ["Mo", "2a", 0, 0, 0], ["Zn", "2b", 0, 0, 0.5]]}}, "values": {"formation_energy_eV_per_atom": -0.066, "energy_above_hull_meV_per_atom": 38, "cohesive_energy_eV_per_atom": 5.22, "band_gap_eV": 0.0, "states_at_fermi_level_per_eV_per_atom": 0.81, "unenhanced_sommerfeld_coefficient_mJ_per_K2_per_mol_of_atoms": 1.91, "density_g_per_cm3": 7.06, "volume_Å3_per_atom": 20.85, "magnetic_order": "none", "dimensions_of_bonding": 3, "is_polar": false, "nearest_neighbours_Å": {"Zr–Mo": 2.88, "Zr–Zn": 2.88, "Zr–Zr": 3.14}, "neighbours": {"Zr1": "12 Zr (4 at 3.14, 4 at 3.19 and 4 at 3.29 Å) [cuboctahedron]", "Zr2": "2 Mo at 2.88 Å, 2 Zn at 2.88 Å and 9 Zr at 3.14 to 3.39 Å", "Mo": "8 Zr at 2.88 Å and 4 Zn at 3.29 Å", "Zn": "8 Zr at 2.88 Å and 4 Mo at 3.29 Å [distorted cuboctahedron]"}, "lowest_mixture_of_other_formulas": [{"formula": "Zr", "share_of_atoms": 0.562}, {"formula": "ZrZn", "space_group": "Pm-3m", "share_of_atoms": 0.25, "formation_energy_eV_per_atom": -0.322, "structure_is_from": "the Materials Project"}, {"formula": "ZrMo2", "space_group": "Fd-3m", "share_of_atoms": 0.188, "formation_energy_eV_per_atom": -0.13, "structure_is_from": "the Materials Project"}], "energy_above_that_mixture_meV_per_atom": 38}, "notes_on_the_results": {"notes": ["No lower state came from starting with parallel or opposed spins."]}, "run_times": {"relaxation_and_ground_state": ["The learned potential PET-MAD, first guess at the structure, which DFT may not use (8 atoms): 12 s on 4 vCPUs (Intel Xeon).", "r²SCAN single point, 17 runs: from 7 s (8 atoms, 243 k-points, light settings) to 37 s (16 atoms, 128 k-points, spin-polarised, light settings) on 4 vCPUs (AMD EPYC), summing to 4.4 min.", "r²SCAN single point, 2 runs (16 atoms, spin-polarised, light settings): 12 s (128 k-points) and 19 s (144 k-points) on 16 vCPUs (AMD EPYC).", "r²SCAN relaxation (8 atoms, 243 k-points, 5 steps): 15 s on 4 vCPUs (AMD EPYC).", "r²SCAN single point with band energies (8 atoms, 288 k-points, bands at 128 k-points): 12 s on 4 vCPUs (AMD EPYC).", "Together these used 29 vCPU-minutes."]}}